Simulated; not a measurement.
{"formula": "LaMg2Sb2", "space_group": "P-3m1", "property": "Bader charges", "method": {"name": "r²SCAN+rVV10, with Bader's analysis of the density", "program": "our DFT code", "known_error": "In our tests on over 100 crystals, our DFT code's and VASP's mean charges of an element differed by 0.01 e in the median, and by about 0.3 e at most, in perchlorates, where our DFT code's match a calculation with all the electrons."}, "notes": ["A Bader charge is not an oxidation state: in a salt it's usually smaller, and in an alloy it also counts how the atoms share the space.", "Our own script averages the atoms' charges, and gives any maximum of the density on a bond between two like atoms of a non-metal or metalloid to those atoms.", "Electrons between the atoms, as in an electride, count as an atom's unless the density has a maximum there.", "The values leave out spin–orbit coupling."], "values": {"mean_charges_e": {"La": 1.46, "Mg": 1.55, "Sb": -2.28}, "mean_basin_volumes_Å3": {"La": 25.7, "Mg": 7.5, "Sb": 51.6}}, "structure": {"cell": {"a": 4.672, "c": 7.61}, "sites": [["La", "1a", 0, 0, 0], ["Mg", "2d", "1/3", "2/3", 0.3644], ["Sb", "2d", "1/3", "2/3", 0.7455]], "relaxed_in": "r²SCAN+rVV10", "starting_structure": "a calculated one from the Alexandria database"}, "ground_state": {"method": "r²SCAN+rVV10", "program": "our DFT code", "energy_above_hull_meV_per_atom": 0, "magnetic_order": "none"}, "run_times": {"this_property": ["Our DFT code, r²SCAN+rVV10 single point with Bader charges (5 atoms, 756 k-points): 18 s on 4 vCPUs (AMD EPYC)."]}}